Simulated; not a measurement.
{"formula": "K3CeNp2O9", "space_group": "Cm", "property": "refractive index and optical absorption", "method": {"name": "r²SCAN by independent particles, moved to HSE06's gap, without excitons, local fields, phonons or spin–orbit coupling", "program": "dft", "known_error": "We have no test on magnets, and in our tests on 54 other crystals with direct gaps over 1.2 eV, it missed the refractive index measured below the gap by 3% on average."}, "notes": ["Spin–orbit coupling, which is left out, splits a partly filled f shell, and may change the gap and this spectrum markedly.", "The onsets share the error of HSE06's gap. We have no test on such magnets, and in our tests on four magnetic dioxides of actinides HSE06 missed the measured gap by 0.3 eV on average.", "Coordinates of k are in the reciprocal axes of the conventional cell.", "The remaining notes are on the crystal's structure and ground state.", "A partly filled 5f shell has several states in r²SCAN, and a calculation can end in one that is up to 0.1 eV per atom above the lowest, with another gap and another ranking of the magnetic orders. An order of the 5f electrons can distort a crystal far more here than it really does: in our tests it strained a cubic one by 3.5%.", "The ground state's moments on neptunium are the spins alone, without the orbital moments that spin–orbit coupling brings. The real moments on neptunium, and their order, may be quite different, or they may vanish.", "r²SCAN puts the filled 5f levels of neptunium too high and the empty ones too low, so the real gap may be much wider than r²SCAN's, as it was by 1.5 to 2 eV in our tests of three dioxides.", "The ground state's two gaps alone don't show whether spin–orbit coupling has inverted the bands.", "With spin–orbit coupling a gap in r²SCAN is usually too narrow, unless the bands are inverted, so it needn't be nearer the real one than the gap without.", "r²SCAN can choose the wrong magnetic order, or give one to a crystal that really has none."], "caution": "Some of these results are doubtful; see the notes after them.", "structure": {"cell": {"a": 10.572, "b": 6.087, "c": 7.434, "beta": 90.32}, "sites": [["K", "2a", 0, 0, 0], ["K", "2a", 0.3329, 0, 0.3293], ["K", "2a", 0.6656, 0, 0.6638], ["Ce", "2a", 0.6649, 0, 0.1662], ["Np", "2a", 0.0008, 0, 0.4988], ["Np", "2a", 0.3328, 0, 0.8285], ["O", "2a", 0.1549, 0, 0.6682], ["O", "2a", 0.499, 0, 0.983], ["O", "2a", 0.8501, 0, 0.3357], ["O", "4b", 0.0896, 0.2477, 0.3386], ["O", "4b", 0.2584, 0.235, 0.9874], ["O", "4b", 0.4053, 0.2375, 0.6656]], "relaxed_in": "r²SCAN", "starting_structure": "a calculated one from the Alexandria database"}, "values": {"refractive_index_at_long_wavelengths": 2.05, "electronic_permittivity": 4.19, "refractive_index_at_589_nm": 2.12, "refractive_index_at_589_nm_by_polarisation": {"at 27° from a": 2.09, "at 27° from c": 2.14, "along b": 2.14}, "birefringence_at_long_wavelengths": 0.035, "birefringence_at_589_nm": 0.057, "abbe_number": 15, "onset_of_direct_absorption_at_1_per_μm_eV": 3.06, "onset_above_band_gap_eV": 0.31, "onset_of_direct_absorption_at_10_per_μm_eV": 3.15, "direct_absorption_at_589_nm_per_μm": 0, "efficiency_of_an_ideal_solar_cell_0.5_μm_thick_by_direct_absorption_percent": 3.6}, "ground_state": {"method": "r²SCAN", "program": "dft", "energy_above_hull_meV_per_atom": 44, "magnetic_order": "ferrimagnetic"}, "notes_on_the_results": {"notes": ["Every transition is moved up by 2.21 eV, which makes the least direct gap 2.94 eV, as in HSE06. The band gap in HSE06 is 2.74 eV, and without a phonon or the flip of a spin nothing is absorbed between the two.", "The transition across r²SCAN's least direct gap, at a point near k = (0.01, 0.6, 0.5), is forbidden or nearly so: its Kane energy 2|p|²/m is under 0.01 eV. No transition at that point up to 3.0 eV higher has a mean Kane energy of 1 eV.", "The polarisations' onsets lie close together: their spread, from where one reaches 1 per μm to where all do, is 0.03 eV.", "Up to 10 eV, the mean ε₂, smoothed by 0.1 eV, has peaks of 1.5 at 3.3 eV, 4.0 at 5.7 eV and 5.0 at 7.4 eV.", "Sunlight (AM1.5G) offers 3.6 mA/cm² above the band gap of 2.74 eV, of which a film 500 nm thick on a mirror, with no reflection at its front, absorbs 1.6 by direct transitions. With only the radiative loss of a perfect absorber with that gap, a film's efficiency would be 3.6%. That is as uncertain as the absorption near the edge.", "The shift exceeds the gap that it corrects, so the strength of the absorption near the edge is uncertain. Where that absorption is strong, the index is uncertain too, even at long wavelengths. In a magnet one shift for all transitions is crude, and those within an ion's own shell, which colour many such crystals, are missing. With Np, spin–orbit coupling could lower the edge by anything from almost nothing to about 1.2 eV, and no value from this spectrum is corrected for that. If p, d or f levels of Np form a band edge, spin–orbit coupling mixes them, which can brighten a weak or forbidden transition, though not one that parity forbids. r²SCAN misplaces the f levels of Ce and Np, so the transitions from or to them are unreliable.", "The remaining notes are on the crystal's structure and ground state.", "The crystal's relaxation began in space group P-3m1 with 15 atoms in the primitive cell, and didn't keep that symmetry."]}, "run_times": {"this_property": ["HSE06 single point with band energies, 2 runs (15 atoms, 36 k-points, bands at 4 k-points, spin-polarised): 7.7 min each on 16 vCPUs (Intel Xeon).", "PBEsol+U single point, 2 runs (15 atoms, 16 k-points, spin-polarised): 33 to 77 s each on 4 vCPUs (Intel Xeon).", "PBEsol+U search for the lowest filling of the orbitals (15 atoms, 16 k-points, spin-polarised, light settings): 1.9 min on 4 vCPUs (Intel Xeon).", "r²SCAN single point with independent-particle optics, 2 runs (15 atoms, 144 k-points, spin-polarised): 1.9 min (1 k-point for the optics, 57 empty bands) and 16 min (86 empty bands, k·p interpolation between the k-points) on 16 vCPUs (Intel Xeon).", "Together these used 9.1 vCPU-hours."]}}